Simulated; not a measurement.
{"formula": "Ba2BiO4", "space_group": "P1", "property": "point defect", "of": {"defect": "Bi vacancy", "site": ["Bi", "1a", 0.6667, 0.6575, 0.3515]}, "method": {"name": "r²SCAN supercell at one k-point, searched from several starting structures in PBEsol, corrected for its size, and set against HSE06's band edges", "program": "VASP 6.6.1, with our DFT code for the band edges and the permittivity, and pydefect 0.10.1 for the correction", "known_error": "This sort of defect wasn't checked systematically, but donors' levels deeper than 0.1 eV were 0.4 eV from measured ones on average, and anion vacancies' 0.6 eV; formation energies were 0.5 eV off for Schottky and Frenkel pairs, nearly all in halides, and a like calculation of neutral oxygen vacancies was 0.8 eV off."}, "caution": "Some of these results are doubtful; see the notes after them.", "structure": {"cell": {"a": 6.223, "b": 6.202, "c": 14.113, "alpha": 102.58, "beta": 102.72, "gamma": 90.15}, "sites": [["Ba", "1a", 0, 0, 0], ["Ba", "1a", 0.0765, 0.5949, 0.2049], ["Ba", "1a", 0.2571, 0.7192, 0.4988], ["Ba", "1a", 0.3608, 0.33, 0.7046], ["Ba", "1a", 0.4715, 0.4784, 0.9981], ["Ba", "1a", 0.6008, 0.0655, 0.2035], ["Ba", "1a", 0.7262, 0.2461, 0.4979], ["Ba", "1a", 0.8286, 0.8477, 0.7054], ["Bi", "1a", 0.1631, 0.1576, 0.3516], ["Bi", "1a", 0.413, 0.9102, 0.8515], ["Bi", "1a", 0.6667, 0.6575, 0.3515], ["Bi", "1a", 0.916, 0.408, 0.8518], ["O", "1a", 0.0535, 0.4441, 0.023], ["O", "1a", 0.0491, 0.0437, 0.1922], ["O", "1a", 0.1678, 0.1463, 0.8376], ["O", "1a", 0.1688, 0.6629, 0.84], ["O", "1a", 0.2688, 0.275, 0.5112], ["O", "1a", 0.3658, 0.8406, 0.6916], ["O", "1a", 0.3941, 0.3863, 0.3307], ["O", "1a", 0.4061, 0.9184, 0.3534], ["O", "1a", 0.4531, -0.003, 0.0111], ["O", "1a", 0.63, 0.6256, 0.1806], ["O", "1a", 0.6601, 0.1586, 0.8648], ["O", "1a", 0.6593, 0.6765, 0.8617], ["O", "1a", 0.7124, 0.6956, 0.5205], ["O", "1a", 0.7844, 0.2838, 0.683], ["O", "1a", 0.9218, 0.398, 0.3492], ["O", "1a", 0.9362, 0.9281, 0.3752]], "relaxed_in": "r²SCAN", "starting_structure": "a guess, made by putting other elements into another crystal's structure, and relaxing or resizing it with learned potentials"}, "values": {"host_band_gap_eV": 0.66, "stable_charges": [-2, -3], "further_charges_may_be_stable": true, "transition_levels": [{"charges": "-2/-3", "above_valence_band_eV": null, "below_conduction_band_eV": null}], "formation_energy_with_fermi_level_at_valence_band_top_eV": {"-2": null, "-3": 1.75}, "formation_energy_with_fermi_level_in_mid_gap_eV": 0.75, "growth_for_these_energies": {"favours_the_defect": "most", "chemical_potentials_from_elements_at_0_K_eV": {"Bi": -2.39}, "in_equilibrium_with": ["O₂ gas at 1000 K and 1 bar", "solid BaO from the Materials Project"]}, "opposite_growth": {"chemical_potentials_from_elements_at_0_K_eV": {"Bi": -2.0}, "in_equilibrium_with": ["solid Ba₃Bi₂O₆ (structure by analogy)"], "adds_to_formation_energy_eV": 0.39}}, "ground_state": {"method": "r²SCAN", "program": "our DFT code", "energy_above_hull_meV_per_atom": 0, "magnetic_order": "none"}, "notes_on_the_results": {"notes": ["Charges from +3 to −3 were calculated, in a supercell of 112 atoms whose images lie 12.4 Å apart. There, at one mean-value k-point, away from Γ, VASP relaxed 16 defect structures with PBEsol, and then, with r²SCAN, the best at each charge that the defect held. A relaxation stops, often at its first step in the second functional, once it is predicted to gain under 4 meV more in the first or 8 meV in the second, and that gain is counted. One that runs out of steps may have up to 50 meV left. The size correction (after Kumagai and Oba) uses a static permittivity of 20 to 31 by axis. Of three sites it is on the one that is lowest at a charge of +1, by 0.02 and 0.06 eV in PBEsol. Its other charges were started only there, and on another site its levels may differ. Of the four sites that Bi has, only three were calculated.", "Aligned by the mean electrostatic potential, HSE06's valence-band top lies 0.31 eV below r²SCAN's, and its conduction-band bottom 0.11 eV above r²SCAN's, whose gap is 0.25 eV with the supercell's settings. These values leave out spin–orbit coupling, which narrows the ground state's gap by 0.06 eV. Unless it is said below, a deep level stays put while those edges move, so its depth changes by that edge's shift.", "The level (−2/−3) isn't settled: at a charge of −2, not every starting structure settled in the search for a distortion that traps its hole. It isn't known whether the defect can turn positive.", "At a charge of −3, its 6 nearest O (at first 2.26 to 2.34 Å away) move by up to 0.3 Å outwards.", "These further numbers aren't settled. With a calculated band mass of 0.84 free-electron masses, a hydrogen-like model would bind the hole at a charge of −2 by roughly 0.15 eV.", "Two or more of the vacancy's holes can bond the anions around it in many ways, and the search began from few of those. In our tests on cations' vacancies a wider one lowered some states by over 1 eV, and changed the stable charges of 25 of 38, mostly by adding a positive one low in the gap. So at the charges that hold that many holes the energy may be too high, and a stable charge or a level may be missing or wrong. A separate search, for the crystal's doping limits, found this defect lower, with a formation energy at the valence-band top of 1.57 eV at a charge of −3 and 2.76 eV at −5, though perhaps on another site. So a stable charge or a level may be missing or wrong here. Whether a charge more positive than −2 is stable isn't known, since that turns on an energy that this method can't give.", "These numbers aren't settled, and are only for information. With the Fermi level at the valence-band top, the formation energy came out at 1.51 eV or less at a charge of 0, 1.53 eV or less at −1 and 1.60 eV or less at −2. A bound isn't a run's energy, but that of the next charge with a weakly bound carrier added.", "O₂ is taken as no richer than at 1000 K and 1 bar, and all else is at 0 K. With the Fermi level less than 0.08 eV below the conduction-band bottom its energy is below zero, so it would form until it had pushed the Fermi level back.", "The remaining notes are on the crystal's structure and ground state.", "In r²SCAN, a gap as narrow as this crystal's is often half the real one, or less."]}, "run_times": {"this_property": ["Our DFT code, r²SCAN single point (28 atoms, 24 k-points): 12 s on 16 vCPUs (AMD EPYC).", "Our DFT code, HSE06 single point with band energies (28 atoms, 32 k-points, bands at 4 k-points): 8.2 min on 32 vCPUs (AMD EPYC).", "Our DFT code, r²SCAN single point with band energies (28 atoms, 50 k-points, bands at 4 k-points): 29 s on 16 vCPUs (AMD EPYC).", "Our DFT code, r²SCAN DFPT Γ-point phonons, permittivity and Born charges with their ground state (28 atoms, 50 k-points, 147-point k-mesh for the density and further k-points of its own for the field's response): 24 min on 16 vCPUs (AMD EPYC).", "pydefect, finite-size charge corrections, 20 runs: 2 to 4 s each on 4 vCPUs (AMD EPYC), summing to 55 s.", "Its runs, timed or not, include those on the perfect crystal, and any on an element, but not those behind its hull of competing phases."]}}